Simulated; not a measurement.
{"formula": "Ti2MoIr", "space_group": "P4/mmm", "property": "relaxed structure and formation energy", "method": {"name": "r²SCAN", "program": "dft", "known_error": "On alloys and other crystals with few anions or none in our tests, it missed measured formation enthalpies by 0.05 eV per atom and volumes by 1.5% on average. Its competing phases and elements may have used any of our builds. Put on one zero, their energies agreed within 0.13 meV per atom in nine of ten, but about one magnetic run in fifty ended in another state."}, "notes": ["A learned potential took the relaxation's first steps, and DFT finished it. No distortion of lower symmetry was looked for, except any that an order of spins or orbitals brings, so the crystal may be unstable against one.", "The values with spin–orbit coupling rest on a further run, with no atom moved. All the others leave it out.", "The hull is built from a list of measured and predicted phases of these elements, in the same method. Most of those were relaxed by a learned potential and then loosely by DFT, which in a few left the potential's cell as it was.", "In our tests the cohesive energies of 22 transition metals missed by 0.4 eV per atom on average, and a compound carries its elements' errors in proportion.", "The states at the Fermi level are averaged over about 0.1 eV.", "The formation energy is relative to ω-Ti (lower in r²SCAN than its usual form), bcc Mo and fcc Ir."], "structure": {"cell": {"a": 4.423, "c": 3.083}, "sites": [["Ti", "2e", 0, 0.5, 0.5], ["Mo", "1a", 0, 0, 0], ["Ir", "1c", 0.5, 0.5, 0]], "relaxed_in": "r²SCAN", "before_relaxation": {"source": "a calculated one from the Open Quantum Materials Database", "space_group": "P4/mmm", "cell": {"a": 4.429, "c": 3.097}, "sites": [["Ti", "2e", 0, 0.5, 0.5], ["Mo", "1a", 0, 0, 0], ["Ir", "1c", 0.5, 0.5, 0]]}}, "values": {"formation_energy_eV_per_atom": -0.666, "energy_above_hull_meV_per_atom": 15, "cohesive_energy_eV_per_atom": 6.2, "band_gap_eV": 0.0, "states_at_fermi_level_per_eV_per_atom": 0.63, "unenhanced_sommerfeld_coefficient_mJ_per_K2_per_mol_of_atoms": 1.49, "density_g_per_cm3": 10.57, "volume_Å3_per_atom": 15.08, "magnetic_order": "none", "formation_energy_with_spin_orbit_eV_per_atom": -0.666, "band_gap_with_spin_orbit_eV": 0.0, "states_at_fermi_level_with_spin_orbit_per_eV_per_atom": 0.63, "dimensions_of_bonding": 3, "is_polar": false, "nearest_neighbours_Å": {"Ti–Ir": 2.7, "Ti–Mo": 2.7}, "neighbours": {"Ti": "4 Mo at 2.70 Å, 4 Ir at 2.70 Å and 6 Ti (2 at 3.08 and 4 at 3.13 Å)", "Mo": "8 Ti at 2.70 Å, 2 Mo at 3.08 Å and 4 Ir at 3.13 Å", "Ir": "8 Ti at 2.70 Å, 2 Ir at 3.08 Å and 4 Mo at 3.13 Å"}, "lowest_mixture_of_other_formulas": [{"formula": "Ti3MoIr2", "space_group": "Cmmm", "share_of_atoms": 0.545, "formation_energy_eV_per_atom": -0.811, "structure_is_from": "Alexandria"}, {"formula": "Ti3MoIr", "space_group": "Cmcm", "share_of_atoms": 0.341, "formation_energy_eV_per_atom": -0.563, "structure_is_from": "Alexandria"}, {"formula": "TiMo4", "space_group": "R-3m", "share_of_atoms": 0.114, "formation_energy_eV_per_atom": -0.137, "structure_is_from": "OQMD"}], "energy_above_that_mixture_meV_per_atom": -16}, "notes_on_the_results": {"notes": ["The crystal lies 15 meV per atom above another structure of this formula, one from the Materials Project in space group Fm-3m. That structure has a formation energy of −0.680 eV per atom and 15.0 Å³ per atom, and is listed with 4 atoms in its primitive cell. On its own mesh of k-points, that structure's gap is zero in r²SCAN.", "No lower state came from starting with parallel or opposed spins."]}, "run_times": {"relaxation_and_ground_state": ["The learned potential PET-MAD, first guess at the structure, which DFT may not use (4 atoms): 11 s on 4 vCPUs (AMD EPYC).", "r²SCAN single point, 11 runs: from 5 s (4 atoms, 504 k-points, light settings) to 14 s (8 atoms, 256 k-points, spin-polarised, light settings) on 4 vCPUs (AMD EPYC), summing to 99 s.", "r²SCAN relaxation (4 atoms, 588 k-points, 5 steps): 9 s on 4 vCPUs (AMD EPYC).", "r²SCAN relaxation (4 atoms, 3,388 k-points, 4 steps): 10 s on 16 vCPUs (AMD EPYC).", "r²SCAN single point with band energies (4 atoms, 784 k-points, bands at 328 k-points): 8 s on 4 vCPUs (AMD EPYC).", "r²SCAN single point with density of states (4 atoms, 2,662 k-points): 13 s on 4 vCPUs (AMD EPYC).", "r²SCAN+SOC single point with density of states (4 atoms, 2,662 k-points): 20 s on 16 vCPUs (AMD EPYC).", "Together these used 17 vCPU-minutes."]}}